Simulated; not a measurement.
{"formula": "Ga2S3", "space_group": "P6_122", "property": "refractive index and optical absorption", "method": {"name": "r²SCAN by independent particles, moved to HSE06's gap, without excitons, local fields, phonons or spin–orbit coupling", "program": "dft", "known_error": "In our tests on 54 crystals with direct gaps over 1.2 eV, it missed the refractive index measured below the gap by 3% on average, while Abbe numbers were about a quarter too high, and absorption near the edge was often only half the measured."}, "notes": ["The onsets share the error of HSE06's gap. In our tests on 150 semiconductors to which it gave 1 to 4 eV, HSE06 missed the measured gap by 0.3 eV on average, and was up to about 1 eV too narrow in ionic ones.", "The remaining notes are on the crystal's structure and ground state.", "The gap in r²SCAN is typically 20 to 30% too narrow, by our tests."], "caution": "The crystal's structure or ground state is in some doubt; see the notes after the results.", "values": {"refractive_index_at_long_wavelengths": 2.35, "electronic_permittivity": 5.52, "refractive_index_at_589_nm": 2.46, "refractive_index_at_589_nm_by_polarisation": {"across c": 2.5, "along c": 2.37}, "birefringence_at_long_wavelengths": 0.11, "birefringence_at_589_nm": 0.128, "abbe_number": 17, "onset_of_direct_absorption_at_1_per_μm_eV": 3.55, "onset_above_band_gap_eV": 0.51, "onset_of_direct_absorption_at_10_per_μm_eV": 4.18, "direct_absorption_at_589_nm_per_μm": 0, "efficiency_of_an_ideal_solar_cell_0.5_μm_thick_by_direct_absorption_percent": 1.9}, "measured": ["Measured on Ga2S3 (γ, F-43m): electronic permittivity 5.8 (298 K, infrared reflectivity).", "Measured on Ga2S3 (β, monoclinic, Cc): size of the birefringence 0.0239 (single crystal)."], "structure": {"cell": {"a": 6.423, "c": 18.436}, "sites": [["Ga", "12c", 0.0068, 0.3142, 0.0269], ["S", "6a", 0.6528, 0, 0], ["S", "12c", 0.0338, 0.3473, 0.1546]], "relaxed_in": "r²SCAN", "starting_structure": "a guess, made by putting other elements into another crystal's structure, and relaxing or resizing it with learned potentials"}, "ground_state": {"method": "r²SCAN", "program": "dft", "energy_above_hull_meV_per_atom": 29, "magnetic_order": "none"}, "notes_on_the_results": {"notes": ["Every transition is moved up by 0.62 eV, which makes the least direct gap 3.04 eV, as in HSE06. That is also its band gap.", "The transition across r²SCAN's least direct gap, at Γ, is weak: its Kane energy 2|p|²/m is 0.80 eV, as a mean over polarisations (0.00 across c and 2.4 along c). The first transition at that point whose mean Kane energy is 1 eV or more lies 0.59 eV higher.", "Direct absorption that is under 1 per μm, but can still matter in a thick piece, begins at the least direct gap of 3.04 eV.", "Some polarisation reaches 1 per μm at 3.14 eV, and at 3.61 eV all of them do, a spread of 0.47 eV. By axis, it is first reached at 3.61 eV across c and 3.14 eV along c.", "Up to 10 eV, the mean ε₂, smoothed by 0.1 eV, has peaks of 7.2 at 5.4 eV and 11 at 6.8 eV.", "Sunlight (AM1.5G) offers 1.7 mA/cm² above the band gap of 3.04 eV, of which a film 500 nm thick on a mirror, with no reflection at its front, absorbs 0.8. With only the radiative loss of a perfect absorber with that gap, a film's efficiency would be 1.9%.", "The remaining notes are on the crystal's structure and ground state.", "The crystal's relaxation moved far from the starting structure.", "The crystal's relaxation began in space group P6_1 with 30 atoms in the primitive cell, and ended within 0.03 Å of the higher symmetry of space group P6_122.", "The crystal lies 29 meV per atom above another structure of this formula, a measured one (COD 8101056) in space group Cc."]}, "run_times": {"this_property": ["HSE06 single point with band energies (30 atoms, 32 k-points, bands at 2 k-points): 75 s on 32 vCPUs (AMD EPYC).", "r²SCAN single point with independent-particle optics (30 atoms, 50 k-points, 255 bands, k·p interpolation between the k-points): 2.9 min on 4 vCPUs (AMD EPYC).", "r²SCAN single point with independent-particle optics (30 atoms, 50 k-points, 1 k-point for the optics, 50 empty bands): 76 s on 4 vCPUs (AMD EPYC).", "Together these used 57 vCPU-minutes."]}}